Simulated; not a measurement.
{"material": "Im-3m Cr(110) on Fd-3m MgAl₂O₄(110)", "family": "metals on semiconductors and insulators", "design": {"substrate": "MgAl2O4", "film": "Cr", "fit": 1}, "method": "One abrupt interface between two stoichiometric slabs in vacuum, at 0 K, with the film strained to the substrate. Indices are on the axes of each space group's standard setting. Each crystal was relaxed beforehand in r²SCAN+rVV10 in VASP. The learned potential PET-MAD ranked its faces and endings, and with D3 chose the arrangement, and but for magnetic metals and some other magnets set the film's thinning and inner displacements and each slab's far face, which DFT holds as they are. r²SCAN+rVV10 in our DFT code (PAW, 480 eV, dipole correction) relaxed up to 6 Å on each side of the interface, and the same atoms of each slab alone, for up to three pairs of endings. The values are those of the pair with the highest work of separation less the cost of its two cuts, which is the potential's less what the bare slabs gain in DFT. Band edges are those of the unstrained bulk crystals in HSE06, plus any spin–orbit shift from r²SCAN in VASP, lined up by the atoms' potentials in each slab's middle, and followed to the interface along any field there.", "check_against_measurements": {"summary": "The barriers were compared with published measurements on 249 pairs, whatever face was measured and with a pair's two barriers related by its measured gap, and were 0.45 eV off for electrons and 0.53 for holes (root mean square), with the largest misses on wide gaps. Their differences between two substrates under one metal beat predicting none, though for electrons only narrowly without the gaps of over 5 eV, but those between two metals on one substrate didn't: they were 0.44 eV off against 0.38, though 70% of those measured at 0.2 eV or more had the right sign. The works were compared with those of 62 pairs, mostly from liquid drops on ceramics or glass and then raised by 28% (the median by which the solid metals' calculated surface energies exceed their liquids' measured surface tensions), and were 0.76 J/m² too high on average, most of all on nitrides, SiC and diamond, and their differences were worse than predicting none (1.04 against 0.54 J/m²). The dipole is unchecked. Where two metals' barriers were calculated to differ by 0.65 eV or more, the measured difference was typically a third of that, so a ranking of metals is the calculation's, and may not hold in real contacts. The 25 electron barriers that were calculated at 0.6 eV or less, with 1.5 eV or more for holes, were 0.5 eV too low on average. About a fifth of the library was added after this comparison: most of its magnets, ordered alloys and semimetals, every crystal of over 24 atoms, and those with Pr, Nd or a noble gas. Eleven electron barriers with those metals, seven of them Cr's, were then 0.77 eV off, or 0.43 without Cr on BN, which was 2.2 eV too low. Three more were stopped unfinished.", "properties": {"electron barrier": {"bar": "missed, with an error in a change of substrate of 0.63 eV, against a bar of 0.40 and 1.31 for predicting no change", "least_change_taken_as_resolved": "0.65 eV"}, "hole barrier": {"bar": "missed, with an error in a change of substrate of 0.80 eV, against a bar of 0.40 and 1.71 for predicting no change", "least_change_taken_as_resolved": "0.8 eV"}}, "failed": {"a barrier's change between two metals on one substrate": "an error of 0.44 eV, against a bar of 0.40 and 0.38 for predicting no change", "work of separation": "an error in a change of 1.04 J/m², against a bar of 0.45 and 0.54 for predicting no change"}}, "known_limit": "Against measurements of liquid metals on crystals with a gap, this method's works of separation did worse than predicting no change. They are those of ideal, clean faces, and can be many times the measured ones, above all on diamond, SiC and nitrides. Our DFT code often warns that a k-mesh, which is shifted off Γ, lacks the crystal's symmetry. For 107 bulk crystals with that warning, the HSE06 gaps were within 0.1 eV of VASP's. Its effect on the slabs is untested.", "warnings": ["r²SCAN makes chromium's moments several times too large, and its real order is a spin-density wave, so these values needn't be real chromium's.", "Chromium's calculated lattice constant is 2.3% over the measured one, so the strains aren't real chromium's.", "Nothing tests how far the two crystals would react in time, or whether this interface could be grown. Other faces, endings or oxygen contents can give very different values."], "caution": "Some of these results are doubtful; see the notes after them.", "substrate": {"formula": "MgAl2O4", "space_group": "Fd-3m", "lattice_lengths_A": [8.062, 8.062, 8.062], "face": "(110)", "cells_in_the_ending": 1, "outer_planes_before_relaxing": "AlO, O at 0.3 Å, Mg₂Al₂O₄ at 1.6 Å, Al₂O₂ at 2.9 Å (the cut goes through a plane of Al₂O₂, and leaves it partly filled, with AlO)", "on_the_relaxed_bare_face": "each element's outermost atom lies at a depth of 0.0 Å for O, 0.3 Å for Al and 1.2 Å for Mg", "hse06_gap_eV": 7.27, "r2scan_rvv10_gap_without_spin_orbit_coupling_eV": 6.22, "spin_orbit_coupling_included": false, "bare_ionisation_energy_eV": 8.0, "bare_electron_affinity_eV": 0.73}, "film": {"formula": "Cr", "space_group": "Im-3m", "lattice_lengths_A": [2.951, 2.951, 2.951], "face": "(110)", "cells_in_the_ending": 1, "outer_planes_before_relaxing": "Cr₂, Cr₂ at 2.1 Å", "space_group_note": "The group is that without the spins. The cell was relaxed in a magnetic order of lower symmetry.", "note": "The lattice lengths are the unstrained crystal's, and the bare levels the strained film's.", "bare_work_function_eV": 5.04}, "fit": "4 cells of Cr(110) on 1 of MgAl₂O₄(110), with [001] along [1-10], in 46.0 Å² and 146 atoms; the film is strained by −3.4% and −3.4% in the plane and +3.8% along its normal", "values": {"electron_barrier_eV": 3.06, "hole_barrier_eV": 4.21, "work_of_separation_J_per_m2": 1.86, "shortest_distance_across_A": 1.97, "interface_dipole_eV": 1.25}, "standard_errors": {}, "definitions": {"electron_barrier_eV": "The substrate's conduction edge less the Fermi level.", "hole_barrier_eV": "The Fermi level less the substrate's valence edge.", "work_of_separation_J_per_m2": "The energy to part the interface into two relaxed slabs, with the film still strained.", "shortest_distance_across_A": "The shortest distance between an atom of the substrate and one of the film.", "interface_dipole_eV": "How far joining raises the film's levels against the substrate's, from where a common vacuum level puts them."}, "search": ["the learned potential PET-MAD, with D3's dispersion, relaxed 32 placings, and has a work of separation of 2.01 J/m² for this one", "MgAl₂O₄ ends, before relaxing and in one cell of its face, in AlO, O at 0.3 Å, Mg₂Al₂O₄ at 1.6 Å, Al₂O₂ at 2.9 Å (the cut goes through a plane of Al₂O₂, and leaves it partly filled, with AlO)", "Cr ends, before relaxing and in one cell of its face, in Cr₂, Cr₂ at 2.1 Å", "the potential has no spin, and was given V in place of Cr", "in the search, magnetic Cr kept its bulk's structure throughout"], "other_endings": [], "bonding": "shortest distance across 1.97 Å (Cr–O, the film's atom first); contacts within 1.17 times their covalent radii and 0.7 Å of both atoms' shortest: Cr–O 10.9 per nm² at 1.97–2.26 Å, Cr–Al 6.5 per nm² at 2.39–3.04 Å", "magnetism": ["bulk Cr is antiferromagnetic, with 2.7 µB on Cr, which came lowest from 3 collinear starts in VASP's r²SCAN before it was relaxed, by 293 meV for each magnetic atom; longer and non-collinear orders weren't tried, and the real crystal's may differ", "in our DFT code's spheres, which differ from VASP's, its magnetic atoms nearest the interface have 2.1 to 2.8 µB on Cr, against 2.8 µB on Cr at the bare face; inside the slab they have 2.2 to 2.3 µB on Cr", "Cr's cells are counted as magnetic ones, and its slab's moments needn't cancel", "with spins started as in the bulk, the joined cell has 0.1 µB, and its parts 0.0"], "moments_of_the_structures_atoms_bohr_magnetons": [0.0, -0.0, -0.0, 0.0, -0.0, 0.0, -0.0, 0.0, -0.0, 0.0, 0.0, 0.0, 0.0, 0.0, -0.0, -0.0, 0.0, -0.0, 0.0, 0.0, -0.0, 0.0, -0.0, -0.0, -0.0, 0.0, 0.0, 0.0, 0.0, -0.0, -0.0, -0.0, 0.0, 0.0, 0.0, -0.0, -0.0, -0.0, -0.0, 0.0, 0.0, 0.0, -0.0, -0.0, -0.0, 0.0, -0.0, -0.0, -0.0, -0.0, -0.0, -0.0, -0.0, -0.0, -0.0, -0.0, -0.0, -0.0, -0.0, -0.0, 0.0, -0.0, -0.0, -0.0, -0.0, -0.0, -0.0, -0.0, -0.0, 0.0, -0.0, -0.0, -0.0, -0.0, 0.0, -0.0, -0.0, 0.0, -0.0, -0.0, -0.0, -0.0, -0.0, -0.0, 0.0, -0.0, 0.0, -0.0, -0.0, -0.0, -0.0, -0.0, -0.01, -0.0, 0.0, -0.03, 0.01, 0.03, 2.8, -2.8, 2.35, -2.36, 2.25, -2.27, 2.22, -2.22, 2.29, -2.26, 2.78, -2.16, 2.79, -2.8, 2.36, -2.36, 2.26, -2.26, 2.18, -2.19, 2.16, -2.11, 2.09, -2.65, 2.79, -2.8, 2.35, -2.36, 2.26, -2.27, 2.22, -2.2, 2.23, -2.26, 2.64, -2.3, 2.8, -2.8, 2.35, -2.36, 2.25, -2.25, 2.19, -2.21, 2.26, -2.14, 2.35, -2.27], "structure": {"cell_A": [[5.7, 0.0, 0.0], [0.0, 8.062, 0.0], [0.0, 0.0, 46.08]], "symbols": "O Al O Mg Mg Al Al O O O O O O Al Al O O Mg Mg Al Al O O O O O O Al Al O O Mg Mg Al Al O O O O O O Al Al O O Mg Mg Al Al O O O O O O Al Al O O Mg Mg Al Al O O O O O O Al Al O O Mg Mg Al Al O O O O O O Al Al O O Mg Mg Al Al O O O O O Al O Cr Cr Cr Cr Cr Cr Cr Cr Cr Cr Cr Cr Cr Cr Cr Cr Cr Cr Cr Cr Cr Cr Cr Cr Cr Cr Cr Cr Cr Cr Cr Cr Cr Cr Cr Cr Cr Cr Cr Cr Cr Cr Cr Cr Cr Cr Cr Cr", "substrate_atoms": 98, "positions_from_the_learned_potential_A": [[3.7, 4.55, 6.82], [3.01, 3.0, 7.15], [2.93, 1.2, 7.03], [2.95, 5.98, 8.02], [5.48, 4.13, 8.07], [1.57, 0.89, 8.3], [4.17, 0.88, 8.44], [4.21, 2.74, 8.48], [4.38, 7.2, 8.34], [1.48, 2.97, 8.08], [1.4, 7.17, 8.23], [2.78, 1.15, 9.64], [0.07, 0.91, 9.36], [0.06, 6.99, 9.51], [2.87, 3.04, 9.79], [2.86, 4.9, 9.77], [0.0, 5.12, 9.74], [0.01, 1.99, 11.02], [2.85, 7.97, 11.13], [4.29, 5.06, 11.06], [1.42, 5.05, 11.05], [1.26, 6.92, 11.05], [1.56, 3.14, 11.08], [4.46, 6.94, 11.07], [4.14, 3.13, 11.13], [5.7, 5.15, 12.34], [2.85, 4.93, 12.34], [2.85, 3.02, 12.49], [5.7, 7.05, 12.49], [0.0, 0.9, 12.64], [2.85, 1.12, 12.64], [2.85, 6.05, 13.91], [5.7, 4.03, 13.91], [1.43, 1.01, 13.91], [4.28, 1.01, 13.91], [4.12, 2.91, 13.91], [4.43, 7.16, 13.91], [1.58, 2.91, 13.91], [1.27, 7.16, 13.91], [2.85, 1.12, 15.19], [5.7, 0.9, 15.19], [0.0, 7.05, 15.34], [2.85, 3.02, 15.34], [2.85, 4.93, 15.49], [5.7, 5.15, 15.49], [5.7, 2.02, 16.76], [2.85, 0.0, 16.76], [4.28, 5.04, 16.76], [1.43, 5.04, 16.76], [1.27, 6.95, 16.76], [1.58, 3.13, 16.76], [4.43, 6.95, 16.76], [4.12, 3.13, 16.76], [0.0, 5.15, 18.04], [2.85, 4.93, 18.04], [2.85, 3.02, 18.19], [0.0, 7.05, 18.19], [5.7, 0.9, 18.34], [2.85, 1.12, 18.34], [2.85, 6.05, 19.61], [0.0, 4.03, 19.61], [1.43, 1.01, 19.61], [4.28, 1.01, 19.61], [4.12, 2.91, 19.61], [4.43, 7.16, 19.61], [1.58, 2.91, 19.61], [1.27, 7.16, 19.61], [2.85, 1.12, 20.89], [0.0, 0.9, 20.89], [0.0, 7.05, 21.04], [2.85, 3.02, 21.04], [2.85, 4.93, 21.19], [0.0, 5.15, 21.19], [5.7, 2.03, 22.46], [2.85, 7.97, 22.39], [4.28, 5.05, 22.48], [1.41, 5.05, 22.48], [1.25, 6.93, 22.47], [1.57, 3.15, 22.42], [4.45, 6.92, 22.46], [4.13, 3.15, 22.43], [5.69, 5.09, 23.81], [2.85, 4.92, 23.8], [2.84, 3.05, 23.75], [5.68, 6.97, 23.97], [5.7, 0.94, 24.09], [2.86, 1.15, 23.88], [2.85, 6.07, 25.5], [5.7, 4.07, 25.54], [1.51, 0.89, 25.09], [4.2, 0.92, 25.13], [4.14, 2.87, 25.2], [4.34, 7.23, 25.19], [1.52, 2.83, 25.14], [1.33, 7.19, 25.2], [2.82, 1.01, 26.45], [2.8, 2.94, 26.38], [4.49, 5.33, 27.15], [4.47, 5.54, 39.26], [0.19, 7.55, 39.26], [4.47, 7.55, 37.1], [0.19, 5.54, 37.1], [4.47, 5.54, 34.93], [0.19, 7.55, 34.93], [4.47, 7.55, 32.77], [0.19, 5.54, 32.77], [4.47, 5.54, 30.6], [0.19, 7.55, 30.6], [4.47, 7.55, 28.44], [0.19, 5.54, 28.44], [4.47, 1.51, 39.26], [0.19, 3.52, 39.26], [4.47, 3.52, 37.1], [0.19, 1.51, 37.1], [4.47, 1.51, 34.93], [0.19, 3.52, 34.93], [4.47, 3.52, 32.77], [0.19, 1.51, 32.77], [4.47, 1.51, 30.6], [0.19, 3.52, 30.6], [4.47, 3.52, 28.44], [0.19, 1.51, 28.44], [1.62, 5.54, 39.26], [3.05, 7.55, 39.26], [1.62, 7.55, 37.1], [3.05, 5.54, 37.1], [1.62, 5.54, 34.93], [3.05, 7.55, 34.93], [1.62, 7.55, 32.77], [3.05, 5.54, 32.77], [1.62, 5.54, 30.6], [3.05, 7.55, 30.6], [1.62, 7.55, 28.44], [3.05, 5.54, 28.44], [1.62, 1.51, 39.26], [3.05, 3.52, 39.26], [1.62, 3.52, 37.1], [3.05, 1.51, 37.1], [1.62, 1.51, 34.93], [3.05, 3.52, 34.93], [1.62, 3.52, 32.77], [3.05, 1.51, 32.77], [1.62, 1.51, 30.6], [3.05, 3.52, 30.6], [1.62, 3.52, 28.44], [3.05, 1.51, 28.44]], "relaxed_positions_A": [[3.7, 4.55, 6.82], [3.01, 3.0, 7.15], [2.93, 1.2, 7.03], [2.95, 5.98, 8.02], [5.48, 4.13, 8.07], [1.57, 0.89, 8.3], [4.17, 0.88, 8.44], [4.21, 2.74, 8.48], [4.38, 7.2, 8.34], [1.48, 2.97, 8.08], [1.4, 7.17, 8.23], [2.78, 1.15, 9.64], [0.07, 0.91, 9.36], [0.06, 6.99, 9.51], [2.87, 3.04, 9.79], [2.86, 4.9, 9.77], [0.0, 5.12, 9.74], [0.01, 1.99, 11.02], [2.85, 7.97, 11.13], [4.29, 5.06, 11.06], [1.42, 5.05, 11.05], [1.26, 6.92, 11.05], [1.56, 3.14, 11.08], [4.46, 6.94, 11.07], [4.14, 3.13, 11.13], [5.7, 5.15, 12.34], [2.85, 4.93, 12.34], [2.85, 3.02, 12.49], [5.7, 7.05, 12.49], [0.0, 0.9, 12.64], [2.85, 1.12, 12.64], [2.85, 6.05, 13.91], [5.7, 4.03, 13.91], [1.43, 1.01, 13.91], [4.28, 1.01, 13.91], [4.12, 2.91, 13.91], [4.43, 7.16, 13.91], [1.58, 2.91, 13.91], [1.27, 7.16, 13.91], [2.85, 1.12, 15.19], [5.7, 0.9, 15.19], [0.0, 7.05, 15.34], [2.85, 3.02, 15.34], [2.85, 4.93, 15.49], [5.7, 5.15, 15.49], [5.7, 2.02, 16.76], [2.85, 0.0, 16.76], [4.28, 5.04, 16.76], [1.43, 5.04, 16.76], [1.27, 6.95, 16.76], [1.58, 3.13, 16.76], [4.43, 6.95, 16.76], [4.12, 3.13, 16.76], [0.0, 5.15, 18.04], [2.85, 4.93, 18.04], [2.85, 3.02, 18.19], [0.0, 7.05, 18.19], [5.7, 0.9, 18.34], [2.85, 1.12, 18.34], [2.85, 6.05, 19.61], [0.0, 4.03, 19.61], [1.43, 1.01, 19.61], [4.28, 1.01, 19.61], [4.12, 2.91, 19.61], [4.43, 7.16, 19.61], [1.58, 2.91, 19.61], [1.27, 7.16, 19.61], [2.85, 1.12, 20.89], [0.0, 0.9, 20.89], [0.0, 7.05, 21.04], [2.85, 3.02, 21.04], [2.85, 4.93, 21.19], [0.0, 5.15, 21.19], [5.7, 2.02, 22.47], [2.85, 8.0, 22.43], [4.28, 5.05, 22.48], [1.42, 5.05, 22.48], [1.25, 6.94, 22.45], [1.57, 3.15, 22.44], [4.45, 6.94, 22.46], [4.13, 3.14, 22.44], [5.7, 5.11, 23.78], [2.85, 4.93, 23.79], [2.84, 3.05, 23.8], [5.7, 6.99, 23.98], [5.7, 0.97, 24.12], [2.85, 1.16, 23.93], [2.87, 6.1, 25.45], [5.67, 4.05, 25.44], [1.49, 0.91, 25.16], [4.2, 0.93, 25.17], [4.1, 2.88, 25.26], [4.38, 7.23, 25.21], [1.53, 2.86, 25.22], [1.36, 7.21, 25.16], [2.87, 1.01, 26.55], [2.78, 2.94, 26.51], [5.13, 5.0, 27.09], [5.06, 5.71, 39.1], [0.79, 7.72, 39.1], [5.06, 7.72, 36.93], [0.79, 5.71, 36.93], [5.06, 5.71, 34.77], [0.79, 7.72, 34.77], [5.07, 7.72, 32.65], [0.79, 5.72, 32.66], [5.07, 5.72, 30.53], [0.8, 7.72, 30.5], [5.12, 7.79, 28.36], [0.77, 5.7, 28.36], [5.06, 1.68, 39.1], [0.79, 3.69, 39.1], [5.06, 3.69, 36.93], [0.79, 1.68, 36.93], [5.06, 1.68, 34.77], [0.79, 3.69, 34.77], [5.06, 3.7, 32.67], [0.79, 1.67, 32.67], [5.07, 1.66, 30.56], [0.78, 3.71, 30.61], [5.05, 3.61, 28.49], [0.78, 1.75, 28.48], [2.21, 5.71, 39.1], [3.64, 7.72, 39.1], [2.21, 7.72, 36.93], [3.64, 5.71, 36.93], [2.21, 5.71, 34.77], [3.64, 7.72, 34.77], [2.21, 7.73, 32.66], [3.64, 5.72, 32.66], [2.22, 5.76, 30.55], [3.64, 7.71, 30.5], [2.27, 7.71, 28.25], [3.67, 5.67, 28.31], [2.21, 1.68, 39.1], [3.64, 3.69, 39.1], [2.21, 3.69, 36.93], [3.64, 1.68, 36.93], [2.21, 1.68, 34.77], [3.64, 3.69, 34.77], [2.21, 3.7, 32.67], [3.64, 1.67, 32.67], [2.21, 1.67, 30.58], [3.65, 3.7, 30.6], [2.2, 3.77, 28.68], [3.61, 1.7, 28.51]], "largest_force_eV_per_A": 0.063}, "notes_on_the_results": {"warnings": ["MgAl₂O₄'s bare levels, and so the dipole, are those of its partly filled plane, and may be far from a real surface's. So may the line-up, where the crystals hardly bond.", "The joined cell has rearranged, moving an atom of O in MgAl₂O₄ by 2.3 Å, and another search could end elsewhere.", "The crystals have begun to react or mix, and the values include that. These atoms have lost at least half of their shortest bonds to their own crystal, and are bonded to the other: 1 O of MgAl₂O₄ (from Al to Cr)."]}, "run_times": ["structure search with the learned potential PET-MAD and D3 (146 atoms): 292 s on 16 vCPUs (Intel Xeon).", "r²SCAN+rVV10 potentials and edges of a bulk crystal in our DFT code (14 atoms): 4 s on 16 vCPUs (AMD EPYC).", "HSE06 band edges of a bulk crystal in our DFT code (14 atoms): 11 s on 16 vCPUs (Intel Xeon).", "r²SCAN+rVV10 relaxation of a slab in our DFT code, 4 runs (48 to 146 atoms): 68 to 3,206 s each on 16 vCPUs (AMD EPYC, Intel Xeon).", "r²SCAN+rVV10 single point of a slab in our DFT code (146 atoms): 412 s on 60 vCPUs (AMD EPYC).", "r²SCAN+rVV10 single point of a slab in our DFT code, 2 runs (48 to 98 atoms): 52 to 83 s each on 16 vCPUs (AMD EPYC)."]}